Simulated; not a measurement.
{"formula": "C13H10CdCl2N6", "space_group": "P-1", "property": "band gap", "method": {"name": "HSE06, without phonons or spin–orbit coupling, but for the values that name the coupling", "program": "dft", "known_error": ""}, "notes": ["Coordinates of k are in the reciprocal axes of the conventional cell."], "values": {"band_gap_eV": 3.76, "gap_type": "indirect", "valence_top_at": "Γ", "conduction_bottom_at": "zone-boundary point k = (0.5, 0.5, 0)", "least_direct_gap_eV": 3.8, "least_direct_gap_at": "zone-boundary point k = (0.5, 0.5, 0)", "band_gap_with_spin_orbit_eV": 3.76}, "structure": {"cell": {"a": 8.69, "b": 9.081, "c": 10.26, "alpha": 83.24, "beta": 63.96, "gamma": 81.99}, "sites": [["Cd", "2i", 0.2131, 0.3897, 0.2879], ["C", "2i", 0.0669, 0.4551, 0.8167], ["C", "2i", 0.0908, 0.8344, 0.6573], ["C", "2i", 0.0936, 0.2197, 0.9064], ["C", "2i", 0.1021, 0.7136, 0.1847], ["C", "2i", 0.1214, 0.6075, 0.7735], ["C", "2i", 0.2149, 0.8894, 0.6843], ["C", "2i", 0.2273, 0.7454, 0.2371], ["C", "2i", 0.2476, 0.6527, 0.8043], ["C", "2i", 0.2647, 0.8893, 0.2358], ["C", "2i", 0.2934, 0.797, 0.7599], ["C", "2i", 0.3785, 0.9116, 0.2914], ["C", "2i", 0.4084, 0.6489, 0.3425], ["C", "2i", 0.453, 0.7893, 0.3449], ["N", "2i", 0.0315, 0.8214, 0.1236], ["N", "2i", 0.0432, 0.6976, 0.7021], ["N", "2i", 0.0637, 0.573, 0.2087], ["N", "2i", 0.1509, 0.3567, 0.8726], ["N", "2i", 0.1695, 0.1198, 0.9702], ["N", "2i", 0.2977, 0.6272, 0.2911], ["H", "2i", 0.0272, 0.9022, 0.5972], ["H", "2i", 0.1263, 0.0178, 1.0093], ["H", "2i", 0.205, 0.982, 0.1927], ["H", "2i", 0.2474, 1.0021, 0.6453], ["H", "2i", 0.2588, 0.1553, 0.9957], ["H", "2i", 0.3061, 0.5764, 0.8631], ["H", "2i", 0.3891, 0.8344, 0.7858], ["H", "2i", 0.4057, 1.0238, 0.2935], ["H", "2i", 0.4619, 0.5499, 0.3846], ["H", "2i", 0.4574, 0.2, 0.6102], ["Cl", "2i", 0.2354, 0.2591, 0.5018], ["Cl", "2i", 0.4255, 0.2597, 0.0727]], "relaxed_in": "r²SCAN+rVV10", "starting_structure": "a measured one from the Crystallography Open Database"}, "ground_state": {"method": "r²SCAN+rVV10", "program": "dft", "energy_above_hull_meV_per_atom": 182, "band_gap_eV": 2.88, "magnetic_order": "none"}, "notes_on_the_results": {"notes": ["Spin–orbit coupling doesn't change the gap in r²SCAN on this structure, and so is taken not to change HSE06's."]}, "run_times": {"this_property": ["HSE06 single point with band energies (64 atoms, 12 k-points, bands at 8 k-points): 99 s on 32 vCPUs (Intel Xeon).", "r²SCAN single point, 2 runs (64 atoms): 21 s (18 k-points) and 56 s (64 k-points) on 16 vCPUs (Intel Xeon).", "r²SCAN single point with band energies, 3 runs (64 atoms, 18 k-points): from 15 s (bands at 46 k-points) to 46 s (bands at 69 k-points) on 16 vCPUs, summing to 94 s.", "r²SCAN+SOC single point with band energies (64 atoms, 18 k-points, with a search for the band edges over many further k-points): 64 s on 16 vCPUs (Intel Xeon).", "Together these used 1.9 vCPU-hours.", "Of these, the runs added for a study of the band edges with spin–orbit coupling (methods run: r²SCAN, r²SCAN+SOC) used 63 vCPU-minutes.", "A calculation may also rest on runs that weren't added for it."]}}